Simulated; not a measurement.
{"formula": "ZnAl2Se3S", "space_group": "P1", "property": "Seebeck coefficient against doping and temperature", "of": {"carriers": "holes"}, "method": {"name": "Boltzmann equation at a constant relaxation time, on HSE06's bands with spin–orbit coupling, as our own script fitted them to its levels and r²SCAN's", "program": "The DFT code and BoltzTraP2 26.3.1", "known_error": "In our only tests with gaps over 1 eV in r²SCAN, on three oxides and TiCoSb, whose gaps reach 2.2 eV, it fell short of all 14 measured coefficients, typically by a third."}, "notes": ["BoltzTraP2 interpolated the bands from 675 k-points that symmetry leaves distinct, and misses further points near the edges by about 1 meV.", "Each mass is that of one parabolic band with as many holes and the same conductivity or Seebeck coefficient.", "The values without an axis are for grains of all orientations side by side. In so low a symmetry the axes are the conductivity's principal ones, which are found anew at each doping and temperature.", "While one sign of carrier conducts, the coefficient depends on how the relaxation time changes with energy, and not on its length. The second set of values has scattering in proportion to the density of states, which in doped crystals missed measurements by more, nearly always falling short, and sometimes had the wrong sign.", "Doping only moves the Fermi level in the static crystal's bands, which is crude at 10²¹ per cm³. Phonon drag and polarons are left out, and whether the crystal can be so doped or so heated isn't calculated.", "The remaining notes are on the crystal's structure and ground state.", "The gap in r²SCAN is typically 20 to 30% too narrow, by our tests."], "caution": "Some of these results are doubtful; see the notes after them.", "values": {"net_doping_per_cm3": [1e+18, 1e+19, 1e+20, 1e+21], "seebeck_coefficient_microvolt_per_K": {"300 K": [601, 407, 239, 103], "600 K": [735, 537, 342, 161], "900 K": [784, 586, 389, 196]}, "seebeck_coefficient_with_scattering_by_density_of_states_microvolt_per_K": {"300 K": [452, 259, 100, 49], "600 K": [610, 413, 226, 89], "900 K": [695, 497, 303, 135]}, "seebeck_coefficient_by_axis_microvolt_per_K": {"best conducting": {"300 K": [600, 406, 240, 99], "600 K": [729, 531, 336, 152], "900 K": [774, 576, 379, 185]}, "second": {"300 K": [598, 404, 234, 105], "600 K": [737, 539, 345, 168], "900 K": [790, 591, 394, 203]}, "third": {"300 K": [626, 431, 255, 118], "600 K": [757, 559, 364, 182], "900 K": [810, 612, 414, 222]}}, "conductivity_over_relaxation_time_1e18_per_ohm_m_s": {"300 K": [0.025, 0.25, 2.3, 20], "600 K": [0.019, 0.19, 1.9, 17], "900 K": [0.015, 0.15, 1.5, 14]}, "conductivity_over_relaxation_time_by_axis_1e18_per_ohm_m_s": {"best conducting": {"300 K": [0.04, 0.4, 3.7, 32], "600 K": [0.03, 0.29, 2.9, 25], "900 K": [0.023, 0.23, 2.3, 20]}, "second": {"300 K": [0.029, 0.29, 2.6, 21], "600 K": [0.022, 0.22, 2.1, 19], "900 K": [0.018, 0.18, 1.8, 16]}, "third": {"300 K": [0.0065, 0.065, 0.63, 5.9], "600 K": [0.0058, 0.058, 0.58, 5.5], "900 K": [0.0052, 0.052, 0.52, 5.0]}}, "fermi_level_below_the_valence_band_top_eV": {"300 K": [-0.1, -0.04, 0.03, 0.13], "600 K": [-0.29, -0.17, -0.05, 0.1], "900 K": [-0.51, -0.33, -0.15, 0.05]}, "conductivity_mass_in_electron_masses": {"300 K": [1.1, 1.1, 1.2, 1.4], "600 K": [1.5, 1.5, 1.5, 1.7], "900 K": [1.8, 1.8, 1.9, 2.0]}, "seebeck_mass_in_electron_masses": {"300 K": [2.3, 2.4, 2.9, 3.7], "600 K": [3.2, 3.3, 3.3, 3.4], "900 K": [3.2, 3.2, 3.2, 3.1]}, "highest_power_factor_over_relaxation_time_1e10_W_per_m_K2_s": {"300 K": 22, "600 K": 43, "900 K": 53}, "doping_at_that_power_factor_per_cm3": {"300 K": 6e+20, "600 K": 9e+20, "900 K": 1e+21}, "seebeck_coefficient_at_that_power_factor_microvolt_per_K": {"300 K": 130, "600 K": 167, "900 K": 196}, "gap_of_these_bands_eV": 3.37}, "structure": {"cell": {"a": 5.504, "b": 5.517, "c": 6.625, "alpha": 114.62, "beta": 113.78, "gamma": 90.62}, "sites": [["Zn", "1a", 0, 0, 0], ["Al", "1a", 0.5109, 0.5101, 0.9999], ["Al", "1a", 0.7537, 0.2659, 0.5098], ["Se", "1a", 0.1349, 0.1237, 0.7368], ["Se", "1a", 0.3843, 0.8765, 0.2668], ["Se", "1a", 0.8911, 0.4033, 0.2669], ["S", "1a", 0.63, 0.6201, 0.7523]], "relaxed_in": "r²SCAN", "starting_structure": "a calculated one from the Open Quantum Materials Database"}, "ground_state": {"method": "r²SCAN", "program": "dft", "energy_above_hull_meV_per_atom": 6, "magnetic_order": "none"}, "notes_on_the_results": {"notes": ["The bands are r²SCAN's, corrected by a fit to HSE06's own levels at 60 k-points. Near the edges the fit misses a point that is left out of it by about 3 meV, on average.", "The bands have a gap of 3.37 eV, against a gap of 2.93 eV in r²SCAN with spin–orbit coupling.", "Within 0.3 eV of their top, the valence bands have maxima at Γ (one valley), at the zone-boundary point k = (0.5, −0.5, 0) (one valley, 0.06 eV lower), at Γ (one valley, 0.09 eV lower), at the zone-boundary point k = (0.5, 0.5, −0.5) (one valley, in one spin–orbit branch, 0.16 eV lower) and further off at other points. Here k is in the reciprocal axes of the conventional cell. Valleys with a barrier of under 15 meV between them count as one. Where the coupling parts the spins, a valley that is named for a point may lie beside it.", "The highest power factor is sought among the dopings of 10¹⁷ to 10²¹ per cm³ that give the coefficient the carriers' own sign, and leave the Fermi level within 0.5 eV of the gap. At 900 K it is still rising at one of those limits."]}, "run_times": {"this_property": ["r²SCAN+SOC single point with band energies, 8 runs (7 atoms, 4×4×4 k-mesh): from 9 s (bands at 8 k-points) to 31 s (bands at 118 k-points) on 16 vCPUs (AMD EPYC), summing to 2.8 min.", "Gaussian-process model of a hybrid's correction to the bands, 3 runs: 4 to 5 s each on 4 vCPUs (AMD EPYC), summing to 13 s.", "HSE06+SOC single point with band energies, 2 runs (7 atoms, 36 k-points, light settings): 74 s (bands at 18 k-points) and 2.1 min (bands at 23 k-points) on 16 vCPUs (AMD EPYC).", "BoltzTraP2, band interpolation and Boltzmann transport (7 atoms, 14 bands, 675 irreducible k-points): 18 s on 4 vCPUs (AMD EPYC).", "BoltzTraP2, band interpolation and search for valleys (7 atoms, 14 bands, 675 irreducible k-points): 13 s on 4 vCPUs (AMD EPYC).", "Together these used 1.7 vCPU-hours."]}}